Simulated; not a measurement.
{"formula": "Rb2LiGdF6", "space_group": "Fm-3m", "property": "Mössbauer parameters", "of": {"nucleus": "155Gd"}, "method": {"name": "r²SCAN", "program": "dft", "known_error": "In our tests its isomer shifts missed 17 measured ones by 0.02 mm/s on average, of a range of 0.7."}, "notes": ["The parameters are for atoms at rest. Velocities are for the γ ray of 86.5 keV.", "The isomer shift is against a source in SmPd₃, from the density at the nucleus by a straight line that is fitted to the measured shifts of 17 sites. Thirteen of those sites are in closely related silicides, and none is in an oxide.", "The remaining notes are on the crystal's structure and ground state.", "The gap of a halide in r²SCAN is typically 25 to 35% too narrow, by our tests.", "r²SCAN can choose the wrong magnetic order, or give one to a crystal that really has none."], "caution": "The crystal's structure or ground state is in some doubt; see the notes after the results.", "structure": {"cell": {"a": 8.593}, "sites": [["Rb", "8c", 0.25, 0.25, 0.25], ["Li", "4a", 0, 0, 0], ["Gd", "4b", 0.5, 0.5, 0.5], ["F", "24e", 0.243, 0, 0]], "relaxed_in": "r²SCAN", "starting_structure": "a guess, made by putting other elements into another crystal's structure, and relaxing or resizing it with learned potentials"}, "values": {"sites": {"Gd": {"isomer_shift_mm_per_s": 0.53, "quadrupole_coupling_mm_per_s": 0}}}, "ground_state": {"method": "r²SCAN", "program": "dft", "energy_above_hull_meV_per_atom": 47, "magnetic_order": "ferromagnetic", "kind_of_order_is_decided_in_this_method": false}, "notes_on_the_results": {"notes": ["No hyperfine field is given, since in our tests at Eu and Gd its contact part was 3 to 8 times the whole measured field.", "The remaining notes are on the crystal's structure and ground state.", "The magnetic order is undecided, since the lowest states are too close to rank with confidence."]}, "run_times": {"this_property": ["r²SCAN single point with electric field gradients (10 atoms, 6×6×6 k-mesh, spin-polarised): 23 s on 4 vCPUs (Intel Xeon)."]}}